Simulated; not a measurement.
{"formula": "Sr3CaRh8", "space_group": "R3m", "property": "magnetic moments under pressure", "method": {"name": "r²SCAN, from cells of slightly less and more volume with the shape and atoms relaxed, at 0 K", "program": "dft", "known_error": "In our tests of r²SCAN on three strongly magnetic metals, the net moment's fall with pressure was within 12% of the measured one in two of them, but three times too small in YFe₂, and in 29 crystals whose d ln m/d ln V was 1 or more, another meta-GGA found no magnetic order in half, and typically differed by a factor of two in the rest."}, "caution": "The crystal's structure or ground state is in some doubt; see the notes after the results.", "structure": {"cell": {"a": 5.409, "c": 26.453}, "sites": [["Sr", "3a", 0, 0, 0], ["Sr", "3a", 0, 0, 0.1255], ["Sr", "3a", 0, 0, 0.5006], ["Ca", "3a", 0, 0, 0.6252], ["Rh", "3a", 0, 0, 0.3126], ["Rh", "3a", 0, 0, 0.8128], ["Rh", "9b", 0.1657, 0.8343, 0.8974], ["Rh", "9b", 0.1679, 0.8321, 0.3948]], "relaxed_in": "r²SCAN", "starting_structure": "a calculated one from the Alexandria database"}, "values": {"log_moment_slope_with_log_volume": 4.21, "hydrostatic_bulk_modulus_GPa": 121}, "ground_state": {"method": "r²SCAN", "program": "dft", "energy_above_hull_meV_per_atom": 10, "magnetic_order": "ferromagnetic", "kind_of_order_is_decided_in_this_method": false}, "notes_on_the_results": {"notes": ["With 2% less and more volume (steps of 0.02 in ln V), and the shape and atoms relaxed, in the same magnetic order, the pressure changes by +2.54 and −2.31 GPa, which is a bulk modulus of 121 GPa. Each 1% of volume changes a by 0.33% and c by 0.33%.", "The integral of the spin density's size, which is 0.22 μB per atom, changes by −8.93% when squeezed and by +7.92% when stretched, so d ln m/d ln V is 4.21. The net moment changes by −0.189 and +0.163 μB per formula unit.", "The remaining notes are on the crystal's structure and ground state.", "The magnetic order is undecided, since the lowest states are too close to rank with confidence. DFT often gives a metal weak moments that the real one lacks, so this one's may not be real.", "The ground state leaves out spin–orbit coupling, which is strong on Rh, and can change or remove the moments, and with them the order and any gap."]}, "run_times": {"this_property": ["r²SCAN relaxation in a fixed cell, 5 runs (12 atoms, 500 k-points, spin-polarised): from 28 s (1 step) to 72 s (3 steps) on 16 vCPUs, summing to 3.8 min."]}}